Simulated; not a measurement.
{"formula": "AgGaSiO4", "space_group": "I-4", "property": "effective masses", "method": {"name": "r²SCAN without spin–orbit coupling or phonons, as the bare bands' conductivity masses, averaged over each edge's carriers at 300 K", "program": "The DFT code and BoltzTraP2 26.3.1", "known_error": "We have no test on bands as narrow as its holes', whose masses depend strongly on the functional, and whose real carriers often hop as small polarons, while in our tests the electrons' masses of 12 semiconductors were 8% off HSE06's."}, "notes": ["A carrier's mass is the harmonic mean over directions.", "The distance to the next band is the least at one k-point, among the states within 0.1 eV of the edge.", "Coordinates of k are in the reciprocal axes of the conventional cell.", "The remaining notes are on the crystal's structure and ground state.", "r²SCAN puts Cu's and Ag's filled d levels too high, so such a compound's gap is typically 0.8 to 1.5 eV too narrow, and can close."], "structure": {"cell": {"a": 5.064, "c": 7.623}, "sites": [["Ag", "2a", 0, 0, 0], ["Ga", "2b", 0, 0, 0.5], ["Si", "2c", 0, 0.5, 0.25], ["O", "8g", 0.1366, 0.2705, 0.369]], "relaxed_in": "r²SCAN", "starting_structure": "a calculated one from the Alexandria database"}, "values": {"electron_mass_mₑ": 0.41, "electron_masses_by_direction_mₑ": {"in the ab plane": 0.4, "along c": 0.42}, "electron_density_of_states_mass_mₑ": 0.4, "effective_density_of_conduction_states_at_300_K_per_cm3": 6.4e+18, "conduction_bottom_at": "Γ", "distance_to_the_next_conduction_band_eV": 4.96, "hole_mass_mₑ": 5.1, "hole_masses_by_direction_mₑ": {"in the ab plane": 4.2, "along c": 8.7}, "hole_density_of_states_mass_mₑ": 15, "effective_density_of_valence_states_at_300_K_per_cm3": 1.4e+21, "valence_top_at": "near k = (0.13, 0.67, 0)", "distance_to_the_next_valence_band_eV": 0.46}, "ground_state": {"method": "r²SCAN", "program": "dft", "energy_above_hull_meV_per_atom": 48, "magnetic_order": "none"}, "run_times": {"this_property": ["r²SCAN single point with band energies, 7 runs (7 atoms, 5×5×5 k-mesh): from 6 s (bands at 1 k-point) to 24 s (bands at 289 k-points) on 4 vCPUs (AMD EPYC), summing to 94 s.", "BoltzTraP2, band interpolation and Boltzmann transport (7 atoms, 2 bands, 426 irreducible k-points): 25 s on 4 vCPUs (AMD EPYC).", "Together these used 7.9 vCPU-minutes."]}}